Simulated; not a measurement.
{"formula": "Gd2(C2O4)(HPO3)2·4H2O", "space_group": "P-1", "property": "band gap and magnetic moments under pressure", "method": {"name": "r²SCAN, from cells of slightly less and more volume with the shape and atoms relaxed, at 0 K", "program": "dft", "known_error": "In our tests of r²SCAN on nine mostly stiff crystals without moments, the gap's dE/d ln V was on average 1.0 eV from the measured one and its dE/dP 7 meV per GPa, though a soft crystal's error per GPa can be many times that, and those tests say nothing of a magnet's slopes."}, "notes": ["The remaining notes are on the crystal's structure and ground state.", "The gap in r²SCAN is typically 20 to 30% too narrow, by our tests.", "r²SCAN can choose the wrong magnetic order, or give one to a crystal that really has none."], "caution": "Some of these results are doubtful; see the notes after them.", "values": {"gap_slope_with_pressure_meV_per_GPa": 11.7, "gap_slope_with_log_volume_eV": -0.44, "least_direct_gap_slope_with_log_volume_eV": 0.2, "log_moment_slope_with_log_volume": 0.0, "hydrostatic_bulk_modulus_GPa": 37.6}, "structure": {"cell": {"a": 6.531, "b": 6.924, "c": 7.572, "alpha": 110.36, "beta": 94.65, "gamma": 90.61}, "sites": [["Gd", "2i", 0.1273, 0.223, 0.4349], ["H", "2i", 0.1699, 0.5172, 0.8251], ["H", "2i", 0.281, 0.3264, 0.86], ["H", "2i", 0.3887, 0.7119, 0.2992], ["H", "2i", 0.5519, 0.1563, 0.9348], ["H", "2i", 0.5378, 0.7628, 0.8717], ["C", "2i", 0.0664, 0.9096, 0.0011], ["P", "2i", 0.3306, 0.7474, 0.4808], ["O", "2i", 0.0605, 0.7582, 0.8492], ["O", "2i", 0.1702, 0.9276, 0.1524], ["O", "2i", 0.1805, 0.5709, 0.4701], ["O", "2i", 0.2011, 0.9412, 0.5379], ["O", "2i", 0.2025, 0.3724, 0.7666], ["O", "2i", 0.4308, 0.2163, 0.9951], ["O", "2i", 0.4745, 0.2329, 0.3899]], "relaxed_in": "r²SCAN", "starting_structure": "a measured one from the Crystallography Open Database"}, "ground_state": {"method": "r²SCAN", "program": "dft", "energy_above_hull_meV_per_atom": 110, "band_gap_eV": 4.27, "magnetic_order": "antiferromagnetic", "kind_of_order_is_decided_in_this_method": false}, "notes_on_the_results": {"notes": ["With 2% less and more volume (steps of 0.02 in ln V), and the shape and atoms relaxed, in the same magnetic order, the pressure changes by +0.78 and −0.72 GPa, which is a bulk modulus of 37.6 GPa. Each 1% of volume changes a by 0.21%, b by 0.21% and c by 0.74%, and the angles too.", "The r²SCAN gap changes by +9 meV when squeezed and by −9 meV when stretched, so dE/d ln V is −0.44 eV and dE/dP is 11.7 meV per GPa.", "The least direct gap changes by −5 meV when squeezed and by +2 meV when stretched, so its dE/d ln V is 0.20 eV and its dE/dP is −5.2 meV per GPa. The two sides differ, so that slope is rough.", "The integral of the spin density's size, which is 0.47 μB per atom, changes by −0.01% when squeezed and by +0.01% when stretched, so d ln m/d ln V is 0.00.", "A slope of under 1 eV in the volume is within the method's error, so even its sign is unsure.", "The remaining notes are on the crystal's structure and ground state.", "The magnetic order is undecided, since the lowest states are too close to rank with confidence."]}, "run_times": {"this_property": ["r²SCAN relaxation in a fixed cell, 9 runs (30 atoms, 120 k-points, spin-polarised): from 62 s (1 step) to 3.2 min (8 steps) on 16 vCPUs (AMD EPYC), summing to 20 min.", "r²SCAN single point with band energies, 3 runs (30 atoms, 120 k-points, bands at 84 k-points, spin-polarised): 66 to 67 s each on 16 vCPUs (AMD EPYC), summing to 3.3 min.", "Together these used 6.3 vCPU-hours."]}}